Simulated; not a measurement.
{"formula": "Sr5Pt2Au2", "space_group": "Cmce", "property": "plasma frequency and Fermi velocity", "method": {"name": "r²SCAN", "program": "The DFT code and BoltzTraP2 26.3.1", "known_error": "In our tests on 28 metals, its plasma frequencies missed the measured ones by 13% in the median and were mostly too high, most of all in the magnets Fe and FeSn, at 1.7 and 2.6 times the measured."}, "notes": ["BoltzTraP2 interpolated the bands from 558 irreducible k-points. The sums over the Fermi surface are at 300 K, without spin–orbit coupling. The plasma frequency is Drude's, unscreened. All electrons are taken to have one mean free path λ, which isn't calculated. Correlations that make electrons heavier are left out."], "structure": {"cell": {"a": 15.975, "b": 8.156, "c": 8.174}, "sites": [["Sr", "4a", 0, 0, 0], ["Sr", "16g", 0.1321, 0.17, 0.3334], ["Pt", "8f", 0, 0.1216, 0.6219], ["Au", "8d", 0.2027, 0, 0]], "relaxed_in": "r²SCAN", "starting_structure": "a calculated one from the Alexandria database"}, "values": {"plasma_frequency_eV": 2.09, "rms_fermi_velocity_1e5_m_per_s": 3.34, "resistivity_times_mean_free_path_1e-16_ohm_m2": 41.6, "lowest_plasma_frequency_eV": 2.03, "highest_plasma_frequency_eV": 2.2, "resistivity_times_mean_free_path_along_best_axis_1e-16_ohm_m2": 39.8, "resistivity_times_mean_free_path_along_worst_axis_1e-16_ohm_m2": 43.7}, "ground_state": {"method": "r²SCAN", "program": "dft", "energy_above_hull_meV_per_atom": 12, "magnetic_order": "none"}, "notes_on_the_results": {"notes": ["The plasma frequency is 2.20 eV along a, 2.04 along c and 2.03 along b, with a root mean square of 2.09. On their own k-mesh, these sums have 0.44 states per eV and atom at the Fermi level.", "The resistivity times λ is 39.8 × 10⁻¹⁶ Ω m² along a, 41.6 along c and 43.7 along b, with a harmonic mean of 41.6."]}, "run_times": {"this_property": ["r²SCAN single point with band energies, 7 runs (18 atoms, 90 k-points): from 32 s (bands at 36 k-points) to 4.0 min (bands at 320 k-points) on 16 vCPUs (Intel Xeon), summing to 13 min.", "BoltzTraP2, band interpolation and Boltzmann transport, 4 runs (18 atoms): from 2 s (7 bands, 36 irreducible k-points) to 4 s (7 bands, 558 irreducible k-points) on 4 vCPUs (Intel Xeon), summing to 10 s.", "Together these used 3.5 vCPU-hours."]}}